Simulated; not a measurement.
{"title": "Infrared bands before and after a step. First ligand exchange, on α-cristobalite SiO₂(101) with 4.9 single silanols per nm²: HfCp(NMe₂)₃ binds at O–H and loses Cp as CpH", "sort": "first ligand exchange", "process": "Steps of this sort occur in a precursor's half-cycle of atomic layer deposition. These molecules and this surface are one of many combinations that were calculated for comparison, and need not be a working process.", "equation": "O–H* + HfCp(NMe₂)₃ → O–Hf(NMe₂)₃* + CpH", "notation": "A star marks what is bound to the surface. Cp is cyclopentadienyl and NMe₂ is dimethylamido.", "surface": "α-cristobalite SiO₂(101) with 4.9 single silanols per nm²", "molecules": ["HfCp(NMe₂)₃, (cyclopentadienyl)tris(dimethylamido)hafnium", "CpH, cyclopentadiene"], "series": [{"series": "on several surfaces: HfCp(NMe₂)₃ binds at X–H and loses Cp as CpH", "what_changes": "the surface", "here": "α-cristobalite SiO₂(101) with 4.9 single silanols per nm²"}, {"series": "on α-cristobalite SiO₂(101) with 4.9 single silanols per nm²: M(C₅H₅)(NMe₂)₃ binds at O–H and loses Cp as CpH", "what_changes": "the central atom M", "here": "Hf"}, {"series": "on α-cristobalite SiO₂(101) with 4.9 single silanols per nm²: HfCp(NMe₂)₃ binds at O–H and loses L as HL", "what_changes": "which ligand L reacts", "here": "Cp"}], "method": {"structures": "The slab was cut from the bulk crystal, with two sheets of tetrahedra. Its lowest layers are held at the bulk's places, and their cut bonds are capped with H. Its top was annealed with the learned potential PET-MAD-S 1.6, and r²SCAN+rVV10 then chose among several forms. The cell has r²SCAN+rVV10's own lattice constants. A learned potential (or in a few steps a rule) proposed the step's product, and r²SCAN+rVV10 in our DFT code relaxed it and the surface before the step. Lower forms may exist. The periodic cell is 12.86 by 12.86 Å at 99°, with about 10 Å of vacuum along z. For this record each method relaxed all but the 40 held atoms again, in that same cell, by our quasi-Newton optimiser on VASP's forces, to 0.015 eV/Å unless a doubt says otherwise.", "dft": "Plane-wave PAW DFT in VASP 6.6.1, with a cutoff of 520 eV, the Γ point alone, Gaussian smearing of 0.01 eV, a dipole correction, and no spin unless a note says so. A value is r²SCAN+rVV10's unless it names another method.", "vibrations": "Each method's force constants are from central differences of its forces, at ±0.03 Å, or ±0.015 Å for an H on C, N, O, F or another H. Only the atoms whose positions are listed move: the added and the reacting groups, some other groups whose bond to H the step stretches, shortens or turns, and some of the atoms that hold them. The others are held in place, and atoms that a translation of the slab relates share their constants.", "bands": "A band gathers nearby modes with one assignment, and gives their summed intensity and their mean wavenumber, weighted by the intensities of r²SCAN+rVV10's modes. Another method's modes, and those with every moving H replaced by D, are matched by overlap, and left out where that is poor. Modes under 300 cm⁻¹ aren't given, nor the slab's own, nor most that are dark because like groups move out of phase. A band's coupling is the kinetic energy that the held neighbours would have as free masses, as a share of its own. It's stated from 4%, where the band is less sure, and the band is left out from 8%, or from 30% for a ligand's own motion. Some that are given still lie among the slab's own phonons, and would mix with them.", "assignments": "Our code makes the assignments, by each bond's share of the potential energy and the bends' kinetic energies. Shares are rough for bends, and for bonds in a ring or a bridge, so a name with a share under half is unsure too. “On” lists a group's bonded neighbours, and a dash says nothing of a bond's order. Symmetric and antisymmetric compare a bridge's bonds to like atoms, and otherwise the like bonds of the atom that is named first. A skeletal bend changes the directions of the named atom's bonds to heavy atoms. Its share is scaled down above 1100 cm⁻¹, where such motion is mostly recoil. A group is called hydrogen-bonded if its H points towards a C, N, O or F within 2.2 Å, and weakly so within 2.6 Å. Those limits are 2.3 and 2.9 Å for a heavier chalcogen or halogen, and 1.8 and 2.05 Å for a hydride. A force constant is the Cartesian one between the bond's two atoms, along the bond, and not a valence one.", "intensities": "An intensity is the usual double-harmonic one, per mole of cells, for only the named directions of the field. The normal one is from the slope of the whole cell's dipole, so it includes the slab's screening, and is that for a field in the vacuum. That slope is found from the forces in fields of ±0.1 V/Å in PBEsol, and otherwise from the displacements. The in-plane one sums both directions, from PBEsol's Born charges by perturbation theory, with no dipole correction. These are rough on so few k-points, and what their sum misses zero by is taken off the slab's own heavy atoms. ", "anharmonicity": "“With anharmonicity” is an estimate for stretches of H, which takes each bond as a Morse oscillator whose exponent is from DFT's forces at ±0.06 Å, with one exponent for all of a carbon's H. It's rough for hydrogen-bonded groups."}, "known_errors": ["Against 27 measured bands of groups on oxides and nitrides, mostly as powders or films, r²SCAN+rVV10's wavenumbers (with anharmonicity for stretches of H, and otherwise harmonic) are a median 1.5% off, or 27 cm⁻¹, with 11 too high. 25 are within 6%, and the worst is 9% off. Of 24 differences of 20 cm⁻¹ or more between like bands, 19 have the right sign, and their median error is 60%. 2 more measured bands couldn't be matched with a calculated one. 1 hadn't finished, and couldn't turn the verdict. That missed our marks, which were a median of 2.5%, nine in ten within 6%, four signs in five, and differences to 50%.", "Intensities weren't checked on surfaces. In 21 measured bands of 8 small gases, r²SCAN+rVV10's are a median 18% off, and lie between 0.7 and 1.6 times the measured ones, which are themselves unsure by 10 to 20%.", "The former's intensities of over 10 km/mol changed by a median of under 1% (at most 87%).", "The former's intensities of over 10 km/mol changed by a median 3% (at most 25%).", "Wavenumbers are unscaled, and are for this one structure at rest, with its periodic images moving in phase. Overtones, Fermi resonances, line widths, temperature, other conformers and sites, and coupling to groups that are held are all left out."], "before_the_step": {"moving_atoms": "Si₃H₃O₃", "modes_given": "9 of 27", "bands": [{"assignment": "O–H stretch of weakly hydrogen-bonded OH on Si", "at": "O105 O106", "modes": 2, "harmonic_per_cm": {"r²SCAN+rVV10": 3773, "rev-vdW-DF2": 3622, "PBEsol": 3588}, "with_anharmonicity_per_cm": 3582, "harmonic_with_D_per_cm": 2747, "normal_intensity_km_per_mol": {"r²SCAN+rVV10": 8.9, "rev-vdW-DF2": 6.0, "PBEsol": 3.4}, "bond_Å": {"r²SCAN+rVV10": 0.964, "rev-vdW-DF2": 0.976, "PBEsol": 0.979}, "force_constant_eV_per_Å2": 48.9, "hydrogen_bond": "2.55 Å from H to O"}, {"assignment": "O–H stretch of weakly hydrogen-bonded OH on Si", "at": "O98", "modes": 1, "harmonic_per_cm": {"r²SCAN+rVV10": 3697, "rev-vdW-DF2": 3540, "PBEsol": 3493}, "with_anharmonicity_per_cm": 3500, "harmonic_with_D_per_cm": 2693, "bond_Å": {"r²SCAN+rVV10": 0.968, "rev-vdW-DF2": 0.981, "PBEsol": 0.984}, "force_constant_eV_per_Å2": 47.1, "hydrogen_bond": "2.30 Å from H to O"}, {"assignment": "bend of OH on Si", "at": "O98", "share_percent": 61, "mixed_with": "Si–O stretch of OH on Si (21%); motion of the slab's own bonds (17%)", "modes": 1, "harmonic_per_cm": {"r²SCAN+rVV10": 983, "rev-vdW-DF2": 976, "PBEsol": 991}}, {"assignment": "Si–O stretch of OH on Si", "at": "O98 O105 O106", "share_percent": 51, "mixed_with": "bend of OH on Si (29%); motion of the slab's own bonds (20%)", "modes": 5, "harmonic_per_cm": {"r²SCAN+rVV10": 915, "rev-vdW-DF2": 894, "PBEsol": 905}, "range_per_cm": [891, 957], "harmonic_with_D_per_cm": 873, "bond_Å": {"r²SCAN+rVV10": 1.63, "rev-vdW-DF2": 1.644, "PBEsol": 1.641}, "force_constant_eV_per_Å2": 26.4}], "strongest_left_out_for_their_coupling": ["torsion of OH on Si"], "agreement": "rev-vdW-DF2's wavenumbers lie a mean 2.8% below r²SCAN+rVV10's, and it agrees on the order of 2 of 2 pairs of bands 20 to 200 cm⁻¹ apart. PBEsol's wavenumbers lie a mean 2.7% below r²SCAN+rVV10's, and it agrees on the order of 2 of 2 pairs of bands 20 to 200 cm⁻¹ apart."}, "after_the_step": {"moving_atoms": "HfSi₃C₆H₂₀N₃O₃", "modes_given": "66 of 108", "bands": [{"assignment": "O–H stretch of OH on Hf and Si", "at": "O105", "modes": 1, "harmonic_per_cm": {"r²SCAN+rVV10": 3711, "rev-vdW-DF2": 3583, "PBEsol": 3608}, "with_anharmonicity_per_cm": 3519, "harmonic_with_D_per_cm": 2702, "bond_Å": {"r²SCAN+rVV10": 0.968, "rev-vdW-DF2": 0.979, "PBEsol": 0.978}, "force_constant_eV_per_Å2": 47.1}, {"assignment": "C–H stretch of CH₃ on N", "at": "C126", "modes": 1, "harmonic_per_cm": {"r²SCAN+rVV10": 3143, "rev-vdW-DF2": 3057, "PBEsol": 3057}, "with_anharmonicity_per_cm": 3021, "harmonic_with_D_per_cm": 2320, "normal_intensity_km_per_mol": {"r²SCAN+rVV10": 8.9, "rev-vdW-DF2": 7.2, "PBEsol": 4.4}, "in_plane_intensity_km_per_mol": {"PBEsol": 1.8}, "bond_Å": {"r²SCAN+rVV10": 1.089, "rev-vdW-DF2": 1.097, "PBEsol": 1.1}, "force_constant_eV_per_Å2": 30.6}, {"assignment": "antisymmetric C–H stretch of CH₃ on N", "at": "C124 C133 C135 C142 C144", "modes": 5, "harmonic_per_cm": {"r²SCAN+rVV10": 3070, "rev-vdW-DF2": 2987, "PBEsol": 2999}, "range_per_cm": [3045, 3113], "with_anharmonicity_per_cm": 2934, "harmonic_with_D_per_cm": 2271, "normal_intensity_km_per_mol": {"r²SCAN+rVV10": 18, "rev-vdW-DF2": 15, "PBEsol": 13}, "in_plane_intensity_km_per_mol": {"PBEsol": 70}, "bond_Å": {"r²SCAN+rVV10": 1.094, "rev-vdW-DF2": 1.103, "PBEsol": 1.105}, "force_constant_eV_per_Å2": 29.4}, {"assignment": "antisymmetric C–H stretch of CH₃ on N", "at": "C124 C126 C133 C135 C142 C144", "modes": 6, "harmonic_per_cm": {"r²SCAN+rVV10": 2979, "rev-vdW-DF2": 2894, "PBEsol": 2914}, "range_per_cm": [2965, 3005], "with_anharmonicity_per_cm": 2844, "harmonic_with_D_per_cm": 2205, "normal_intensity_km_per_mol": {"r²SCAN+rVV10": 85, "rev-vdW-DF2": 80, "PBEsol": 51}, "in_plane_intensity_km_per_mol": {"PBEsol": 130}, "bond_Å": {"r²SCAN+rVV10": 1.101, "rev-vdW-DF2": 1.11, "PBEsol": 1.111}, "force_constant_eV_per_Å2": 27.5}, {"assignment": "symmetric C–H stretch of CH₃ on N", "at": "C124 C126 C133 C135 C142 C144", "modes": 6, "harmonic_per_cm": {"r²SCAN+rVV10": 2940, "rev-vdW-DF2": 2860, "PBEsol": 2874}, "range_per_cm": [2921, 2961], "with_anharmonicity_per_cm": 2807, "harmonic_with_D_per_cm": 2113, "normal_intensity_km_per_mol": {"r²SCAN+rVV10": 110, "rev-vdW-DF2": 110, "PBEsol": 120}, "in_plane_intensity_km_per_mol": {"PBEsol": 510}, "bond_Å": {"r²SCAN+rVV10": 1.101, "rev-vdW-DF2": 1.11, "PBEsol": 1.111}, "force_constant_eV_per_Å2": 27.4}, {"assignment": "O–H stretch of hydrogen-bonded OH on Si", "at": "O106", "modes": 1, "harmonic_per_cm": {"r²SCAN+rVV10": 2592, "rev-vdW-DF2": 2393, "PBEsol": 1952}, "harmonic_with_D_per_cm": 1907, "bond_Å": {"r²SCAN+rVV10": 1.023, "rev-vdW-DF2": 1.042, "PBEsol": 1.076}, "force_constant_eV_per_Å2": 25.2, "hydrogen_bond": "1.68 Å from H to N"}, {"assignment": "antisymmetric deformation of CH₃ on N", "at": "C124 C126 C133 C135 C142 C144", "modes": 12, "harmonic_per_cm": {"r²SCAN+rVV10": 1479, "rev-vdW-DF2": 1435, "PBEsol": 1412}, "range_per_cm": [1457, 1509], "by_field_per_cm": {"normal": 1485, "in_plane": 1478}, "harmonic_with_D_per_cm": 1065, "normal_intensity_km_per_mol": {"r²SCAN+rVV10": 24, "rev-vdW-DF2": 23, "PBEsol": 31}, "in_plane_intensity_km_per_mol": {"PBEsol": 95}}, {"assignment": "umbrella of CH₃ on N", "at": "C124 C126 C133 C135 C142 C144", "modes": 6, "harmonic_per_cm": {"r²SCAN+rVV10": 1437, "rev-vdW-DF2": 1398, "PBEsol": 1372}, "range_per_cm": [1420, 1453], "harmonic_with_D_per_cm": 1079, "normal_intensity_km_per_mol": {"r²SCAN+rVV10": 0.7, "rev-vdW-DF2": 0.8, "PBEsol": 4.5}, "in_plane_intensity_km_per_mol": {"PBEsol": 31}}, {"assignment": "rock of CH₃ on N", "at": "C124 C126 C133 C135 C142 C144", "share_percent": 67, "modes": 3, "harmonic_per_cm": {"r²SCAN+rVV10": 1271, "rev-vdW-DF2": 1232, "PBEsol": 1225}, "range_per_cm": [1250, 1281], "by_field_per_cm": {"normal": 1279, "in_plane": 1270}, "normal_intensity_km_per_mol": {"r²SCAN+rVV10": 12, "rev-vdW-DF2": 16, "PBEsol": 20}, "in_plane_intensity_km_per_mol": {"PBEsol": 100}}, {"assignment": "bend of OH on Si", "at": "O106", "share_percent": 80, "modes": 1, "harmonic_per_cm": {"r²SCAN+rVV10": 1230, "rev-vdW-DF2": 1229, "PBEsol": 1305}, "harmonic_with_D_per_cm": 890}, {"assignment": "antisymmetric N–C stretch of CH₃ on N", "at": "C133 C135 C142 C144", "share_percent": 80, "modes": 2, "harmonic_per_cm": {"r²SCAN+rVV10": 1171, "rev-vdW-DF2": 1147, "PBEsol": 1174}, "range_per_cm": [1167, 1174], "bond_Å": {"r²SCAN+rVV10": 1.45, "rev-vdW-DF2": 1.454, "PBEsol": 1.446}, "force_constant_eV_per_Å2": 20.4}, {"assignment": "rock of CH₃ on N", "at": "C124 C126 C133 C135 C142 C144", "modes": 3, "harmonic_per_cm": {"r²SCAN+rVV10": 1156, "rev-vdW-DF2": 1124, "PBEsol": 1132}, "range_per_cm": [1150, 1159], "harmonic_with_D_per_cm": 927}, {"assignment": "antisymmetric N–C stretch of CH₃ on N", "at": "C124 C126", "share_percent": 46, "mixed_with": "rock of CH₃ on N (36%)", "modes": 1, "harmonic_per_cm": {"r²SCAN+rVV10": 1124, "rev-vdW-DF2": 1098, "PBEsol": 1116}, "bond_Å": {"r²SCAN+rVV10": 1.467, "rev-vdW-DF2": 1.472, "PBEsol": 1.465}, "force_constant_eV_per_Å2": 18.5}, {"assignment": "Si–O stretch of O on Hf and Si", "at": "O98", "share_percent": 54, "modes": 1, "harmonic_per_cm": {"r²SCAN+rVV10": 1074, "rev-vdW-DF2": 1040, "PBEsol": 1044}, "harmonic_with_D_per_cm": 1066, "bond_Å": {"r²SCAN+rVV10": 1.592, "rev-vdW-DF2": 1.604, "PBEsol": 1.603}, "force_constant_eV_per_Å2": 29.0}, {"assignment": "rock of CH₃ on N", "at": "C124 C126 C133 C135 C142 C144", "share_percent": 75, "mixed_with": "antisymmetric N–C stretch of CH₃ on N (15%)", "modes": 6, "harmonic_per_cm": {"r²SCAN+rVV10": 1068, "rev-vdW-DF2": 1036, "PBEsol": 1030}, "range_per_cm": [1058, 1102], "by_field_per_cm": {"normal": 1086, "in_plane": 1065}, "harmonic_with_D_per_cm": 825}, {"assignment": "torsion of OH on Si", "at": "O106", "modes": 1, "harmonic_per_cm": {"r²SCAN+rVV10": 1017, "rev-vdW-DF2": 1008}, "harmonic_with_D_per_cm": 724}, {"assignment": "Si–O stretch of OH on Si", "at": "O106", "share_percent": 57, "mixed_with": "symmetric N–C stretch of CH₃ on N (24%)", "modes": 1, "harmonic_per_cm": {"r²SCAN+rVV10": 980, "rev-vdW-DF2": 950, "PBEsol": 972}, "harmonic_with_D_per_cm": 976, "normal_intensity_km_per_mol": {"r²SCAN+rVV10": 1.4, "rev-vdW-DF2": 19, "PBEsol": 26}, "bond_Å": {"r²SCAN+rVV10": 1.607, "rev-vdW-DF2": 1.62, "PBEsol": 1.612}, "force_constant_eV_per_Å2": 28.7}, {"assignment": "symmetric N–C stretch of CH₃ on N", "at": "C124 C126 C133 C135 C142 C144", "share_percent": 65, "modes": 3, "harmonic_per_cm": {"r²SCAN+rVV10": 966, "rev-vdW-DF2": 940, "PBEsol": 958}, "range_per_cm": [938, 984], "by_field_per_cm": {"normal": 982, "in_plane": 962}, "harmonic_with_D_per_cm": 833, "bond_Å": {"r²SCAN+rVV10": 1.457, "rev-vdW-DF2": 1.462, "PBEsol": 1.454}, "force_constant_eV_per_Å2": 19.5}, {"assignment": "bend of OH on Hf and Si", "at": "O105", "modes": 1, "harmonic_per_cm": {"r²SCAN+rVV10": 948, "rev-vdW-DF2": 928, "PBEsol": 875}, "harmonic_with_D_per_cm": 763}, {"assignment": "Si–O stretch of OH on Hf and Si", "at": "O105", "modes": 1, "harmonic_per_cm": {"r²SCAN+rVV10": 871, "rev-vdW-DF2": 839, "PBEsol": 845}, "harmonic_with_D_per_cm": 869, "bond_Å": {"r²SCAN+rVV10": 1.653, "rev-vdW-DF2": 1.666, "PBEsol": 1.662}, "force_constant_eV_per_Å2": 22.0}, {"assignment": "Hf–N stretch of N on two C and Hf", "at": "N143", "share_percent": 44, "mixed_with": "rock of CH₃ on N (34%); symmetric N–C stretch of CH₃ on N (19%)", "modes": 1, "harmonic_per_cm": {"r²SCAN+rVV10": 540, "rev-vdW-DF2": 527, "PBEsol": 526}, "harmonic_with_D_per_cm": 477, "bond_Å": {"r²SCAN+rVV10": 2.023, "rev-vdW-DF2": 2.03, "PBEsol": 2.02}, "force_constant_eV_per_Å2": 18.2}, {"assignment": "antisymmetric Hf–N stretch of N on two C and Hf", "at": "N134", "share_percent": 45, "mixed_with": "rock of CH₃ on N (32%); symmetric N–C stretch of CH₃ on N (17%)", "modes": 1, "harmonic_per_cm": {"r²SCAN+rVV10": 529, "rev-vdW-DF2": 517, "PBEsol": 513}, "harmonic_with_D_per_cm": 468, "normal_intensity_km_per_mol": {"r²SCAN+rVV10": 0.8, "rev-vdW-DF2": 0.9, "PBEsol": 0.9}, "bond_Å": {"r²SCAN+rVV10": 2.033, "rev-vdW-DF2": 2.04, "PBEsol": 2.033}, "force_constant_eV_per_Å2": 17.9}, {"assignment": "skeletal bend at N on two C and Hf", "at": "N125", "share_percent": 39, "mixed_with": "Hf–N stretch of N on two C and Hf (28%); rock of CH₃ on N (16%)", "modes": 1, "harmonic_per_cm": {"r²SCAN+rVV10": 520, "rev-vdW-DF2": 502, "PBEsol": 488}, "harmonic_with_D_per_cm": 449, "normal_intensity_km_per_mol": {"r²SCAN+rVV10": 0.1, "rev-vdW-DF2": 0.1, "PBEsol": 0.1}}, {"assignment": "torsion of CH₃ on N", "at": "C133", "share_percent": 31, "mixed_with": "skeletal bend at Hf on three N and two O (24%); skeletal bend at N on two C and Hf (22%)", "coupling_percent": 6, "modes": 1, "harmonic_per_cm": {"r²SCAN+rVV10": 301, "rev-vdW-DF2": 287, "PBEsol": 282}, "harmonic_with_D_per_cm": 254}], "strongest_left_out_for_their_coupling": ["skeletal bend at N on two C and Hf", "bend of OH on Hf and Si", "Hf–N stretch of N on two C and Hf"], "agreement": "rev-vdW-DF2's wavenumbers lie a mean 2.9% below r²SCAN+rVV10's, and it agrees on the order of 52 of 52 pairs of bands 20 to 200 cm⁻¹ apart. PBEsol's wavenumbers lie a mean 3.6% below r²SCAN+rVV10's, and it agrees on the order of 42 of 43 pairs of bands 20 to 200 cm⁻¹ apart."}, "difference_spectrum": {"about": "r²SCAN+rVV10's harmonic spectrum of the moving groups alone, after the step less before, for a field along the normal, with Gaussian lines 20 cm⁻¹ wide at half height. These are its largest peaks above 1040 cm⁻¹ that come from the bands given, each as the km/mol of one line of the same height. A band that only shifts makes a loss beside a gain, though one of the two can be too low or too weak to be listed. Gases aren't included. Nor are any groups that were held, whose intensities can change by as much or more, as an adsorbate screens or turns them.", "peaks": [{"per_cm": 3696, "mostly": "O–H stretch of weakly hydrogen-bonded OH on Si"}, {"per_cm": 3078, "mostly": "antisymmetric C–H stretch of CH₃ on N"}, {"per_cm": 2997, "mostly": "antisymmetric C–H stretch of CH₃ on N"}, {"per_cm": 2964, "gain": 67, "mostly": "antisymmetric C–H stretch of CH₃ on N"}, {"per_cm": 2933, "gain": 69, "mostly": "symmetric C–H stretch of CH₃ on N"}, {"per_cm": 2592, "mostly": "O–H stretch of hydrogen-bonded OH on Si"}, {"per_cm": 1488, "gain": 15, "mostly": "antisymmetric deformation of CH₃ on N"}, {"per_cm": 1279, "mostly": "rock of CH₃ on N"}, {"per_cm": 1230, "mostly": "bend of OH on Si"}, {"per_cm": 1167, "mostly": "antisymmetric N–C stretch of CH₃ on N"}, {"per_cm": 1123, "mostly": "antisymmetric N–C stretch of CH₃ on N"}, {"per_cm": 1074, "mostly": "Si–O stretch of O on Hf and Si"}], "held_groups": "By PBEsol's forces in fields of ±0.1 V/Å, and with each bond as a local mode, the held bonds' stretches' summed normal intensity goes from 35 to 40 km/mol for 5 O–H."}, "run_times": ["r²SCAN+rVV10 relaxation in VASP, after a rough warm-up in PBEsol, 2 runs (112 to 139 atoms): 509 to 1,655 s each on 32 vCPUs (AMD EPYC).", "r²SCAN+rVV10 force constants and dipole derivatives by finite differences in VASP, after a rough warm-up in PBEsol, 15 runs (112 to 139 atoms): 931 to 8,596 s each on 32 vCPUs (AMD EPYC, Intel Xeon).", "rev-vdW-DF2 relaxation in VASP, after a rough warm-up in PBEsol, 2 runs (112 to 139 atoms): 1,349 to 2,913 s each on 16 vCPUs (AMD EPYC).", "rev-vdW-DF2 force constants and dipole derivatives by finite differences in VASP, after a rough warm-up in PBEsol, 10 runs (112 to 139 atoms): 891 to 11,154 s each on 16 vCPUs (AMD EPYC).", "PBEsol relaxation in VASP, after a rough warm-up in PBEsol, 2 runs (112 to 139 atoms): 649 to 1,956 s each on 16 vCPUs (AMD EPYC).", "PBEsol force constants and dipole derivatives by finite differences in VASP, after a rough warm-up in PBEsol, 10 runs (112 to 139 atoms): 567 to 4,720 s each on 16 vCPUs (AMD EPYC, Intel Xeon).", "PBEsol Born charges by perturbation theory in VASP, after a rough warm-up in PBEsol, 2 runs (112 to 139 atoms): 2,656 to 6,362 s each on 16 vCPUs (AMD EPYC, Intel Xeon).", "PBEsol forces in two fields along the normal in VASP, after a rough warm-up in PBEsol, 2 runs (112 to 139 atoms): 276 to 545 s each on 16 vCPUs (AMD EPYC)."]}